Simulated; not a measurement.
{"formula": "SnTe2", "space_group": "Pbca", "property": "band gap", "method": {"name": "HSE06, without phonons or spin–orbit coupling, but for the values that name the coupling", "program": "dft", "known_error": "In our tests HSE06 closed several narrow gaps, of up to 0.3 eV, and an optical one of 0.75 eV. A zero can also be false where the real crystal has a lower symmetry."}, "notes": ["The calculation keeps the crystal's symmetry, so it could miss a gap that needs orbitals or charges to order, or atoms to pair.", "The remaining notes are on the crystal's structure and ground state.", "The crystal's structure is within 0.1 Å of space group Pa-3."], "structure": {"cell": {"a": 7.51, "b": 7.566, "c": 7.558}, "sites": [["Sn", "4a", 0, 0, 0], ["Te", "8c", 0.1047, 0.1069, 0.3932]], "relaxed_in": "r²SCAN+rVV10", "starting_structure": "a calculated one from the Open Quantum Materials Database"}, "values": {"band_gap_eV": 0.0, "band_gap_with_spin_orbit_eV": 0.0}, "ground_state": {"method": "r²SCAN+rVV10", "program": "dft", "energy_above_hull_meV_per_atom": 91, "band_gap_eV": 0.0, "band_gap_with_spin_orbit_eV": 0.0, "magnetic_order": "none"}, "notes_on_the_results": {"notes": ["The valence and conduction bands overlap, by at least 0.18 eV.", "When HSE06 is made self-consistent with spin–orbit coupling, any gap is still under 0.05 eV.", "The remaining notes are on the crystal's structure and ground state.", "Another structure of this formula, one built by analogy with a form of SnS₂, in space group P6_3mc, lies 48 meV per atom below the crystal.", "Spin–orbit coupling takes the ground state's density of states at the Fermi level from 0.17 to 0.23 per eV per atom."]}, "run_times": {"this_property": ["HSE06 single point with band energies (12 atoms, 36 k-points, bands at 5 k-points): 3.3 min on 16 vCPUs (AMD EPYC).", "HSE06+SOC single point with band energies (12 atoms, 36 k-points, bands at 1 k-point): 18 min on 16 vCPUs (AMD EPYC).", "Together these used 5.7 vCPU-hours."]}}